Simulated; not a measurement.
{"formula": "InGaP2S8", "space_group": "P222", "property": "Bader charges", "method": {"name": "r²SCAN+rVV10, with Bader's analysis of the density", "program": "our DFT code", "known_error": "In our tests on over 100 crystals, our DFT code's and VASP's mean charges of an element differed by 0.01 e in the median, and by about 0.3 e at most, in perchlorates, where our DFT code's match a calculation with all the electrons."}, "notes": ["A Bader charge is not an oxidation state: in a salt it's usually smaller, and in an alloy it also counts how the atoms share the space.", "Our own script averages the atoms' charges, and gives any maximum of the density on a bond between two like atoms of a non-metal or metalloid to those atoms.", "The remaining notes are on the crystal's structure and ground state.", "The gap in r²SCAN+rVV10 is typically 20 to 30% too narrow, by our tests."], "structure": {"cell": {"a": 5.743, "b": 6.104, "c": 9.228}, "sites": [["In", "1a", 0, 0, 0], ["Ga", "1g", 0, 0.5, 0.5], ["P", "1c", 0, 0.5, 0], ["P", "1h", 0.5, 0.5, 0.5], ["S", "4u", 0.2103, 0.2975, 0.1236], ["S", "4u", 0.278, 0.299, 0.6149]], "relaxed_in": "r²SCAN+rVV10", "starting_structure": "a calculated one, made by putting other elements into a structure from the Materials Project or the Crystallography Open Database and relaxing it with the learned potential PET-OMat"}, "values": {"mean_charges_e": {"In": 1.36, "Ga": 1.35, "P": 1.44, "S": -0.7}, "mean_basin_volumes_Å3": {"In": 20.3, "Ga": 12.4, "P": 10.8, "S": 32.8}}, "ground_state": {"method": "r²SCAN+rVV10", "program": "our DFT code", "energy_above_hull_meV_per_atom": 80, "magnetic_order": "none"}, "notes_on_the_results": {"notes": ["The basins leave out 2% of the cell, where the density is under 0.001 electrons per bohr³."]}, "run_times": {"this_property": ["Our DFT code, r²SCAN+rVV10 single point with Bader charges (12 atoms, 120 k-points): 34 s on 4 vCPUs (AMD EPYC)."]}}